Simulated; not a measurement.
{"material": "amorphous P₁₅Si₅Te₅₀S₃₀", "nominal_atomic_percent": {"P": 15.0, "S": 30.0, "Si": 5.0, "Te": 50.0}, "how_its_cells_were_made": "A learned potential (a NEP) cooled 6 melts of about 100 atoms (starting temperature 1200 K) at 0.7 K/ps, under 0.3 GPa, and another, PET-MAD, annealed them. VASP, in r²SCAN+rVV10 without spin, then relaxed each glass's atoms and volume at 0 K. The melts were cooled under a load, which was chosen to bring six trial glasses near their measured densities. So fast a quench leaves more disorder than a real glass has, and the composition may really crystallise or unmix.", "caution": "Some of these results are doubtful; see the notes after them.", "cells": 6, "density": {"method": "The volume that VASP's r²SCAN+rVV10 gave after the learned potential's quench.", "known_error": "It was about 4% under the measured density in 32 chalcogenide glasses and films.", "g_per_cm3": 4.23}, "thermal_conductivity": {"method": "Calculated by the harmonic theory of Allen and Feldman, in r²SCAN+rVV10 without spin, by our plane-wave PAW DFT code. That relaxed each cell's atoms again at its volume, to 0.003 eV/Å, and found its force constants by perturbation theory, at 300 eV and Γ. They were interpolated to 4×4×4 wavevectors, with the long-ranged forces of the Born charges. Those forces are left out in cells 1, 4 and 6, where the filled and empty levels at that k-point, which may be a defect's, lie within 0.5 eV, and the levels there are smeared by 0.05 eV. A mode's diffusivity sums its couplings to the others by the heat flux, and we gave that sum's delta function a Gaussian's standard deviation of 0.39 to 0.45 meV, which is four spacings of the lower half of the modes. The modes have Bose–Einstein statistics, and the structure is frozen at every temperature. Anharmonicity, the long free paths of sound waves, any electrons' heat and a film's interfaces are left out.", "known_error": "It usually reads low, and it failed its check on changes. For about 35 chalcogenide glasses and films at room temperature, it gave a median of about 0.75 of the measured value, and 0.6 to 1.15 for eight in ten. Most bulk selenides read about 0.7, as did Ge₂Sb₂Te₅, the best-measured film, while one laboratory's films and two Te-rich glasses mostly read high. It followed the changes among bulk Ge–Ga–Se glasses, but among like tellurides it did worse than assuming none. Other temperatures are unchecked, and many such glasses soften or crystallise below 600 K.", "numerical_tests": "In tests on about ten chalcogenide cells, another k-point moved the value at 300 K by up to 4%, and the recommended 500 eV by about 1% at most. Leaving out the Born charges' forces lowered it by 2 to 6%. VASP's force constants, with our own sum, gave 7% more in one cell. Twice the atoms moved GeSe₂'s by −1 ± 3%.", "cautions": ["Some of these results are doubtful; see the notes after them."], "at_300_k_w_per_m_k": 0.141, "its_standard_error_over_the_cells": 0.005, "by_cell_at_300_k_w_per_m_k": {"1": 0.136, "2": 0.143, "3": 0.127, "4": 0.128, "5": 0.159, "6": 0.154}, "thermal_diffusivity_at_300_k_mm2_per_s": 0.117, "by_temperature_w_per_m_k": {"100 K": 0.128, "150 K": 0.135, "200 K": 0.139, "250 K": 0.14, "300 K": 0.141, "400 K": 0.142, "500 K": 0.143, "600 K": 0.143}, "notes_on_the_results": {"cautions": ["In cell 3, some interpolated modes away from Γ are imaginary, and are left out."]}}, "minimum_thermal_conductivity": {"method": "Cahill and Pohl's formula, for comparison, with the speeds of sound from Voigt's averages of VASP's r²SCAN+rVV10 elastic constants. For those a learned potential proposed how the ions follow a strain.", "known_error": "It reads high. For about 35 chalcogenides, the value at 300 K was a median 1.3 times the measured one, and 1.1 to 2.1 for eight in ten. Such cells' Young's moduli average about 14% under the measured ones, so the speeds are probably a little low.", "longitudinal_and_transverse_speeds_km_per_s": [2.29, 1.25], "at_300_k_w_per_m_k": 0.26, "at_high_temperature_w_per_m_k": 0.27}, "thermodynamics": {"method": "Our harmonic sums over the same r²SCAN+rVV10 modes of our DFT code, at constant volume.", "known_error": "They weren't checked against measurements. They leave out anharmonicity, expansion, the glass transition and the configurational entropy.", "heat_capacity_j_per_g_k": {"100 K": 0.204, "150 K": 0.241, "200 K": 0.263, "250 K": 0.277, "300 K": 0.286, "400 K": 0.297, "500 K": 0.303, "600 K": 0.306}, "vibrational_entropy_at_300_k_j_per_k_and_mole_of_atoms": 39.9, "zero_point_energy_mev_per_atom": 33.1}, "vibrations": {"method": "Our sums over the same harmonic r²SCAN+rVV10 modes and Allen–Feldman diffusivities of our DFT code, with the cells pooled. A participation ratio is 1 where all atoms share a mode's energy equally.", "known_error": "They weren't checked against measurements. In four cells of various glasses, VASP's wavenumbers agreed within about 5 cm⁻¹ (root mean square). So small a cell describes the lowest band poorly, and overstates a localised mode's participation ratio.", "columns": ["per cent of the modes", "their mean diffusivity in mm²/s", "per cent of the conductivity at 300 K", "their mean participation ratio at Γ", "per cent of the infrared intensity at Γ, by the Born charges of cells 2, 3 and 5"], "by_wavenumber_per_cm": {"0 to 50": [18.0, 0.283, 47.8, 0.36, 4.6], "50 to 100": [24.3, 0.146, 33.2, 0.33, 10.3], "100 to 150": [14.9, 0.074, 10.1, 0.22, 8.4], "150 to 200": [14.0, 0.044, 5.5, 0.16, 5.2], "200 to 250": [5.1, 0.035, 1.5, 0.14, 3.3], "250 to 300": [3.3, 0.013, 0.3, 0.08, 3.9], "300 to 350": [2.9, 0.006, 0.1, 0.05, 4.5], "350 to 400": [3.6, 0.025, 0.6, 0.08, 7.9], "400 to 450": [5.3, 0.01, 0.4, 0.07, 10.0], "450 to 500": [2.9, 0.009, 0.2, 0.06, 12.4], "500 to 550": [2.1, 0.015, 0.2, 0.06, 10.4], "550 to 600": [2.2, 0.007, 0.1, 0.05, 7.3], "600 to 650": [1.0, 0.005, 0.0, 0.04, 5.5], "650 to 700": [0.3, 0.006, 0.0, 0.02, 6.2], "700 to 750": [0.1, 0.0, 0.0, 0.02, 0.0]}}, "dielectric_response": {"method": "Perturbation theory in r²SCAN+rVV10 by our DFT code, on one shifted k-point, with the ions' part from the harmonic modes at Γ. One soft mode can dominate that part in a cell, so these are medians over cells 2, 3 and 5.", "known_error": "These weren't checked against measurements, and defect levels in a quenched cell's gap can inflate them. In 99 chalcogenide cells the electronic constant was a median 6% above that of a method in VASP, and the static one 9%. In cells 2, 3 and 5, the program warned that the k-points may be too few for this response.", "electronic_dielectric_constant": 12.5, "static_dielectric_constant": 26.2, "mean_born_charges_e": {"P": 1.57, "S": -1.6, "Si": 2.77, "Te": 0.26}}, "notes_on_the_results": {"caution": ["Some or all of this glass's cells have partly unmixed, into domains about as wide as a cell. So the values can depend on the cell's size, and needn't be a uniform glass's. "]}, "run_times": ["r²SCAN+rVV10 relaxation, perturbation theory and Allen–Feldman sums in our DFT code, 3 runs (96 to 104 atoms): 719 to 1,101 s each on 16 vCPUs (AMD EPYC).", "r²SCAN+rVV10 relaxation, perturbation theory with a field and Allen–Feldman sums in our DFT code, 3 runs (96 to 104 atoms): 659 to 831 s each on 16 vCPUs (AMD EPYC)."]}